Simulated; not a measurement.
{"formula": "Mg2NCl", "space_group": "R-3m", "property": "relaxed structure and formation energy", "method": {"name": "r²SCAN", "program": "dft", "known_error": "On compounds other than oxides and halides in our tests, it missed measured formation enthalpies by 0.06 eV per atom and volumes by 1.6% on average. Its competing phases and elements may have used any of our builds. Put on one zero, their energies agreed within 0.13 meV per atom in nine of ten, but about one magnetic run in fifty ended in another state."}, "notes": ["A learned potential took the relaxation's first steps, and DFT finished it. No distortion of lower symmetry was looked for, except any that an order of spins or orbitals brings, so the crystal may be unstable against one.", "The hull is built from a list of measured and predicted phases of these elements, in the same method. Most of those were relaxed by a learned potential and then loosely by DFT, which in a few left the potential's cell as it was.", "The formation energy is relative to hcp Mg, N₂ molecules and Cl₂ molecules.", "The relaxed crystal is itself among the listed phases, one from the Materials Project.", "The gap in r²SCAN is typically 20 to 30% too narrow, by our tests."], "values": {"formation_energy_eV_per_atom": -1.383, "energy_above_hull_meV_per_atom": 5, "cohesive_energy_eV_per_atom": 3.76, "band_gap_eV": 3.12, "gap_is_direct": true, "least_direct_gap_eV": 3.12, "density_g_per_cm3": 2.92, "volume_Å3_per_atom": 13.95, "magnetic_order": "none", "dimensions_of_bonding": 3, "is_polar": false, "nearest_neighbours_Å": {"Mg–N": 2.15, "Mg–Cl": 2.74}, "neighbours": {"Mg": "3 N at 2.15 Å and 3 Cl at 2.74 Å [MgN₃Cl₃ octahedron, angles 74 to 100°]", "N": "6 Mg at 2.15 Å", "Cl": "6 Mg at 2.74 Å"}, "shortest_distances_of_other_pairs_Å": {"Mg–Mg": 2.76}, "lowest_mixture_of_other_formulas": [{"formula": "Mg3N2", "space_group": "Ia-3", "share_of_atoms": 0.625, "formation_energy_eV_per_atom": -0.922, "structure_is_from": "the Materials Project"}, {"formula": "MgCl2", "space_group": "R-3m", "share_of_atoms": 0.375, "formation_energy_eV_per_atom": -2.164, "structure_is_from": "the Materials Project"}], "energy_above_that_mixture_meV_per_atom": 5}, "structure": {"cell": {"a": 3.293, "c": 17.817}, "sites": [["Mg", "6c", 0, 0, 0.2771], ["N", "3a", 0, 0, 0], ["Cl", "3b", 0, 0, 0.5]], "relaxed_in": "r²SCAN", "before_relaxation": {"source": "a calculated one from the Materials Project", "space_group": "R-3m", "cell": {"a": 3.321, "c": 18.009}, "sites": [["Mg", "6c", 0, 0, 0.2772], ["N", "3a", 0, 0, 0], ["Cl", "3b", 0, 0, 0.5]]}}, "notes_on_the_results": {"notes": ["Through its 3 N and 3 Cl, Mg shares edges with 12 Mg, and corners with 6 Mg (Mg–N/Cl–Mg 180°).", "Learned potentials relaxed some other structures of this formula and put them higher, and DFT didn't calculate them. The nearest is in space group Pna2_1, and is estimated to lie about 95 meV per atom higher.", "No moments survive from a start with parallel spins.", "The band gap is direct, at Γ."]}, "run_times": {"relaxation_and_ground_state": ["The learned potential PET-MAD, first guess at the structure, which DFT may not use (4 atoms): 9 s on 4 vCPUs (AMD EPYC).", "r²SCAN single point, 2 runs (4 atoms): 3 s (196 k-points, spin-polarised) and 8 s (864 k-points) on 4 vCPUs (Intel Xeon).", "r²SCAN relaxation (4 atoms, 196 k-points, 6 steps): 5 s on 4 vCPUs (Intel Xeon 6975P-C).", "r²SCAN single point with band energies, 2 runs (4 atoms, 196 k-points): 3 s (bands at 13 k-points) and 6 s (bands at 150 k-points) on 4 vCPUs (Intel Xeon).", "Together these used 2.3 vCPU-minutes."]}}